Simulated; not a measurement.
{"formula": "Ag3TcBr6Cl2", "space_group": "C2/m", "property": "orbital make-up of the electronic states", "method": {"name": "r²SCAN+rVV10, with Löwdin's projections of the states", "program": "our DFT code", "known_error": "In our tests on 61 crystals, our DFT code and VASP agreed within 0.05 eV on a centre and 1 point on a share nine times in ten, but another choice of orbitals often changes a share by 10 to 60% of itself, and typically moves a centre by 0.1 eV, or by 0.3 for an early metal's d and 0.7 for a metal's p."}, "notes": ["Our DFT code projects the states on free atoms' orbitals, made orthogonal by Löwdin's method, and our own script averages over energy, so counts and shares are approximate.", "A shell's centre is the mean energy of the middle 80% of its filled states, over all its element's atoms, and its marks are the means around their 10% and 90% points. Its count includes its share of the bonds, so a formally empty shell has one too.", "Energies are from the Fermi level, and states are counted down to −12 eV, or −17 for Br 4p and Cl 3p. A shell may have gaps between its marks, so its centre is a mean and needn't be a level. Weight in a distant band can pull a mark far out, and the centre too.", "Densities of states are of both spins, and are converged to about 5%, except beside narrow peaks and in dips. Those at the Fermi level are averaged over about 0.1 eV, so beside a steep edge they take in its tail.", "The rest of the states lies in shells that aren't named, such as most elements' outer s, or in no orbital, as between the atoms. Most metals' empty p shells aren't projected on, so their neighbours' counts and shares take in part of that weight.", "These states are calculated without spin–orbit coupling, which would split Br 4p.", "The remaining notes are on the crystal's structure and ground state.", "Without a U, r²SCAN+rVV10 can turn an insulating oxide or halide with moments into a metal.", "r²SCAN+rVV10 can give a metal moments that are too large, or that the real one lacks, and can choose the wrong order."], "values": {"filled_shells": {"Ag 4d": {"electrons_per_atom": 9.8, "centre_eV": -2.76, "lower_mark_eV": -4.2, "upper_mark_eV": -1.1}, "Tc 4d": {"electrons_per_atom": 5.3, "centre_eV": -3.23, "lower_mark_eV": -4.7, "upper_mark_eV": -0.9}, "Br 4p": {"electrons_per_atom": 5.3, "centre_eV": -2.64, "lower_mark_eV": -4.6, "upper_mark_eV": -0.7}, "Cl 3p": {"electrons_per_atom": 5.5, "centre_eV": -3.01, "lower_mark_eV": -5.0, "upper_mark_eV": -0.8}}, "states_at_the_fermi_level_per_eV_per_atom": 0.48, "mean_states_per_eV_per_atom_in_ranges_from_the_fermi_level": {"−1.5 to 0 eV": 0.94, "−0.3 to 0 eV": 0.6, "0 to 0.3 eV": 0.28, "0 to 1.5 eV": 0.22}, "shares_at_the_fermi_level_percent": {"Br 4p": 34, "Ag 4d": 34, "Cl 3p": 26, "Tc 4d": 4, "the rest": 2}, "states_at_the_fermi_level_per_eV_per_atom_of_its_element": {"Ag 4d": 0.65, "Tc 4d": 0.24, "Br 4p": 0.33, "Cl 3p": 0.73}}, "structure": {"cell": {"a": 13.967, "b": 7.443, "c": 6.186, "beta": 102.06}, "sites": [["Ag", "2a", 0, 0, 0], ["Ag", "4f", 0.25, 0.25, 0.5], ["Tc", "2d", 0, 0.5, 0.5], ["Br", "4i", 0.3805, 0, 0.7503], ["Br", "8j", 0.0952, 0.2576, 0.7382], ["Cl", "4i", 0.164, 0, 0.2547]], "relaxed_in": "r²SCAN+rVV10", "starting_structure": "a calculated one from the Alexandria database"}, "ground_state": {"method": "r²SCAN+rVV10", "program": "our DFT code", "energy_above_hull_meV_per_atom": 40, "magnetic_order": "antiferromagnetic"}, "notes_on_the_results": {"notes": ["Within 1.5 eV of the Fermi level the density of states, per eV and atom and averaged over about 0.1 eV, is highest (1.23) at the lower end of that range. Unaveraged, it is under 0.002, as in a gap or a very light band, from about +0.28 to +0.98 eV.", "The remaining notes are on the crystal's structure and ground state.", "The ground state's Fermi level lies about 0.3 eV below a gap of about 0.7 eV, with 2 holes between them for every 24 atoms."]}, "run_times": {"this_property": ["Our DFT code, r²SCAN+rVV10 single point with density of states (24 atoms, 108 k-points, 600-point k-mesh for the density of states, spin-polarised): 6.8 min on 16 vCPUs (Intel Xeon)."]}}